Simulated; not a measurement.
{"formula": "Ca3S2Cl2", "space_group": "C2/m", "property": "spin–orbit splittings at the band edges", "method": {"name": "r²SCAN with spin–orbit coupling", "program": "dft", "known_error": "In our tests on 11 semiconductors with no atom heavier than tellurium, r²SCAN's split-off energies were typically 5% under the measured ones (in Carrier and Wei, arXiv:cond-mat/0403409), while its gaps are usually too narrow, and its spin splittings have had only one test against measurement (Sakano et al., arXiv:1205.3005)."}, "notes": ["The bands, and so the gap, were made self-consistent with spin–orbit coupling, with no atom moved.", "The crystal has an inversion, which with time reversal keeps every level twofold, so no band's spins are split.", "Coordinates of k are in the reciprocal axes of the conventional cell.", "The remaining notes are on the crystal's structure and ground state.", "The gap in r²SCAN+rVV10 is typically 20 to 30% too narrow, by our tests."], "values": {"r²SCAN_gap_without_the_coupling_eV": 3.59, "r²SCAN_gap_with_the_coupling_eV": 3.57, "valence_top_at": "Γ", "conduction_bottom_at": "zone-boundary point k = (1, 0, 0)", "valence_spin_splitting_meV": 0, "valence_spin_splitting_coefficient_α_eV_Å": 0, "conduction_spin_splitting_meV": 0, "conduction_spin_splitting_coefficient_α_eV_Å": 0}, "structure": {"cell": {"a": 13.365, "b": 3.983, "c": 7.075, "beta": 102.65}, "sites": [["Ca", "2a", 0, 0, 0], ["Ca", "4i", 0.2322, 0, 0.7585], ["S", "4i", 0.377, 0, 0.1091], ["Cl", "4i", 0.1445, 0, 0.3612]], "relaxed_in": "r²SCAN+rVV10", "starting_structure": "a calculated one from the Alexandria database"}, "ground_state": {"method": "r²SCAN+rVV10", "program": "dft", "energy_above_hull_meV_per_atom": 64, "magnetic_order": "none"}, "notes_on_the_results": {"notes": ["Without the coupling, neither edge is a threefold level that lies clear of the other bands, so no split-off energy is given."]}, "run_times": {"this_property": ["r²SCAN single point, 2 runs (7 atoms): 8 s (60 k-points) and 15 s (225 k-points) on 4 vCPUs (Intel Xeon).", "r²SCAN single point with band energies, 3 runs (7 atoms, 60 k-points): from 7 s (bands at 11 k-points) to 11 s (bands at 103 k-points) on 4 vCPUs (Intel Xeon), summing to 27 s.", "r²SCAN+SOC single point with band energies (7 atoms, 60 k-points, with a search for the band edges over many further k-points): 15 s on 16 vCPUs (Intel Xeon).", "Together these used 7.3 vCPU-minutes."]}}